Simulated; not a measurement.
{"formula": "Cs2CuAuH6", "space_group": "I4/mmm", "property": "spin–orbit splittings at the band edges", "method": {"name": "r²SCAN with spin–orbit coupling", "program": "dft", "known_error": "In our tests on 11 semiconductors with no atom heavier than tellurium, r²SCAN's split-off energies were typically 5% under the measured ones (in Carrier and Wei, arXiv:cond-mat/0403409), while its gaps are usually too narrow, and its spin splittings have had only one test against measurement (Sakano et al., arXiv:1205.3005)."}, "notes": ["The bands, and so the gap, were made self-consistent with spin–orbit coupling, with no atom moved.", "The crystal has an inversion, which with time reversal keeps every level twofold, so no band's spins are split.", "Coordinates of k are in the reciprocal axes of the conventional cell.", "The remaining notes are on the crystal's structure and ground state.", "The gap in r²SCAN is typically 20 to 30% too narrow, by our tests."], "values": {"r²SCAN_gap_without_the_coupling_eV": 2.21, "r²SCAN_gap_with_the_coupling_eV": 2.21, "valence_top_at": "near k = (0.43, 0, 0)", "conduction_bottom_at": "near k = (0.27, 0.27, 0.5)", "valence_spin_splitting_meV": 0, "valence_spin_splitting_coefficient_α_eV_Å": 0, "conduction_spin_splitting_meV": 0, "conduction_spin_splitting_coefficient_α_eV_Å": 0}, "structure": {"cell": {"a": 6.143, "c": 9.498}, "sites": [["Cs", "4d", 0, 0.5, 0.25], ["Cu", "2a", 0, 0, 0], ["Au", "2b", 0, 0, 0.5], ["H", "4e", 0, 0, 0.1617], ["H", "8h", 0.3106, 0.3106, 0]], "relaxed_in": "r²SCAN", "starting_structure": "a calculated one, made by putting other elements into a structure from the Materials Project or the Crystallography Open Database and relaxing it with the learned potential PET-OMat"}, "ground_state": {"method": "r²SCAN", "program": "dft", "energy_above_hull_meV_per_atom": 51, "magnetic_order": "none"}, "notes_on_the_results": {"notes": ["Without the coupling, neither edge is a threefold level that lies clear of the other bands, so no split-off energy is given."]}, "run_times": {"this_property": ["r²SCAN+SOC single point with band energies (10 atoms, 75 k-points, with a search for the band edges over many further k-points): 13 s on 16 vCPUs (Intel Xeon)."]}}